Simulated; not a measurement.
{"formula": "HgZnP2O7", "space_group": "C2", "property": "band gap", "method": {"name": "HSE06, without phonons or spin–orbit coupling, but for the values that name the coupling", "program": "dft", "known_error": "In our tests on 31 oxides and halides of Zn, Cd, Ga, In, Ge, Sn or Sb, HSE06's gap was nearly always narrower than the measured one, by 0.55 eV on average."}, "notes": ["The change that spin–orbit coupling makes to the gap is from HSE06 made self-consistent with it.", "Coordinates of k are in the reciprocal axes of the conventional cell."], "values": {"band_gap_eV": 3.89, "gap_type": "indirect", "valence_top_at": "zone-boundary point k = (0, 0, 0.5)", "conduction_bottom_at": "Γ", "least_direct_gap_eV": 4.62, "least_direct_gap_at": "Γ", "band_gap_with_spin_orbit_eV": 3.85, "least_direct_gap_with_spin_orbit_eV": 4.58}, "structure": {"cell": {"a": 6.735, "b": 8.57, "c": 4.549, "beta": 101.66}, "sites": [["Hg", "2a", 0, 0, 0], ["Zn", "2a", 0, 0.3911, 0], ["P", "4c", 0.2092, 0.7115, 0.4143], ["O", "2b", 0, 0.7682, 0.5], ["O", "4c", 0.1366, 0.2073, 0.2908], ["O", "4c", 0.1805, 0.5567, 0.2529], ["O", "4c", 0.2439, 0.3465, 0.7832]], "relaxed_in": "r²SCAN", "starting_structure": "a calculated one from the Open Quantum Materials Database"}, "ground_state": {"method": "r²SCAN", "program": "dft", "energy_above_hull_meV_per_atom": 10, "band_gap_eV": 2.69, "band_gap_with_spin_orbit_eV": 2.65, "magnetic_order": "none"}, "run_times": {"this_property": ["HSE06 single point with band energies (11 atoms, 80 k-points, bands at 2 k-points): 25 s on 16 vCPUs (Intel Xeon).", "HSE06 single point (11 atoms, 36 k-points): 10 s on 16 vCPUs (Intel Xeon).", "HSE06+SOC single point (11 atoms, 36 k-points): 61 s on 16 vCPUs (Intel Xeon).", "Together these used 26 vCPU-minutes."]}}